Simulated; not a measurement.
{"material": "amorphous C₅₈H₃₂B₁₀ at 2.536 g/cm³", "nominal_atomic_percent": {"B": 10.0, "C": 58.0, "H": 32.0}, "how_its_cells_were_made": "Learned potentials (NEPs) cooled 6 melts of about 129 atoms (starting temperature 4000 K) at 35 to 560 K/ps, at the stated density. Of several coolings of each, the amorphous one of lowest energy was annealed by the learned potential PET-MAD. The amorphous ones were 6 from NEP89. VASP, in r²SCAN+rVV10 without spin, then relaxed each glass's atoms at 0 K. Springs hindered gas molecules from forming while it was hot. The density is an input. So fast a quench leaves far more dangling bonds than a real film has, and the composition may really crystallise or unmix.", "cell": "Number 3 of 6. One cell's values scatter about the glass's.", "atoms_in_the_cell": {"B": 13, "C": 74, "H": 41}, "structure": {"method": "A learned potential's quench, last relaxed in r²SCAN+rVV10 by our DFT code.", "cubic_cell_side_angstrom": 8.884, "positions_angstrom": {"B": [[4.18, 4.84, 7.6], [4.06, 1.31, 6.33], [7.38, 6.19, 2.84], [2.55, 1.75, 2.18], [0.45, 1.48, 2.76], [0.49, 3.68, 5.44], [6.34, 5.77, 6.62], [8.2, 0.11, 4.78], [1.01, 0.39, 0.06], [5.38, 8.34, 1.87], [1.09, 6.45, 1.02], [5.0, 6.12, 3.64], [6.9, 3.38, 0.34]], "C": [[1.72, 5.83, 7.69], [5.0, 0.96, 8.33], [2.59, 8.21, 4.78], [2.64, 0.72, 6.78], [7.32, 7.72, 3.0], [0.26, 0.51, 5.88], [2.98, 2.77, 5.24], [0.76, 6.86, 8.37], [3.86, 5.47, 1.45], [1.64, 1.64, 0.49], [7.88, 2.0, 2.99], [4.16, 3.34, 4.51], [7.07, 6.66, 7.73], [6.26, 7.67, 8.43], [8.44, 7.32, 7.4], [5.04, 4.92, 6.43], [5.45, 3.67, 0.68], [2.28, 7.4, 1.02], [8.88, 5.82, 3.3], [5.89, 8.88, 7.86], [6.8, 8.8, 5.39], [0.7, 2.62, 0.28], [3.55, 7.22, 5.52], [3.29, 0.49, 4.1], [5.0, 2.13, 7.44], [6.81, 0.49, 6.78], [8.59, 8.25, 3.5], [7.39, 7.18, 1.6], [8.57, 0.75, 8.34], [3.04, 1.98, 0.73], [0.51, 3.8, 0.98], [6.39, 4.34, 4.7], [1.49, 4.51, 1.55], [3.21, 3.32, 0.15], [6.79, 1.08, 2.39], [3.55, 7.3, 7.06], [8.3, 8.88, 7.13], [5.32, 5.04, 1.32], [1.99, 3.71, 5.8], [5.12, 4.22, 5.26], [8.68, 2.22, 8.1], [2.45, 8.25, 7.39], [6.69, 4.14, 3.31], [7.96, 3.98, 1.28], [8.58, 4.82, 6.0], [1.9, 7.39, 3.7], [1.66, 2.25, 3.32], [7.57, 3.4, 2.61], [5.59, 8.66, 4.52], [0.48, 7.09, 4.02], [4.95, 7.23, 4.82], [4.06, 0.92, 0.5], [2.35, 6.03, 3.31], [4.14, 0.14, 1.61], [6.48, 2.05, 6.92], [3.21, 6.06, 7.95], [3.1, 0.38, 2.6], [2.0, 8.22, 2.38], [0.59, 8.87, 2.4], [4.57, 0.87, 4.78], [1.77, 0.52, 5.55], [4.52, 3.49, 8.35], [6.04, 5.3, 2.7], [1.17, 5.64, 2.37], [7.24, 5.24, 5.48], [6.28, 7.65, 0.91], [6.19, 8.67, 3.11], [1.7, 8.02, 8.67], [7.34, 2.8, 7.91], [2.31, 1.59, 4.54], [4.94, 2.13, 4.04], [3.72, 6.08, 2.8], [3.47, 6.56, 0.5], [2.96, 4.28, 1.32]], "H": [[8.62, 4.8, 7.08], [3.25, 3.71, 2.2], [6.0, 1.7, 2.01], [7.4, 3.82, 7.51], [7.11, 7.76, 5.57], [8.73, 6.95, 6.45], [5.99, 2.29, 4.13], [1.38, 4.83, 7.9], [5.59, 6.84, 5.63], [4.31, 7.21, 0.4], [1.62, 5.98, 6.63], [3.5, 2.55, 6.2], [4.72, 1.98, 2.99], [7.73, 0.61, 0.12], [4.5, 7.65, 7.37], [7.42, 6.1, 4.82], [6.61, 2.5, 5.94], [0.04, 4.95, 3.94], [2.4, 4.71, 5.8], [0.41, 2.36, 7.21], [3.84, 3.92, 3.65], [3.15, 6.23, 5.33], [2.18, 1.48, 7.4], [0.38, 5.63, 5.78], [3.95, 7.15, 2.6], [7.75, 1.98, 4.08], [1.45, 3.3, 3.48], [5.12, 2.94, 1.42], [0.4, 7.0, 5.1], [8.86, 2.82, 4.85], [1.91, 3.49, 6.87], [0.05, 8.66, 1.48], [0.03, 1.57, 5.89], [2.25, 5.31, 4.12], [1.68, 7.85, 6.74], [8.31, 7.04, 1.04], [7.24, 0.67, 1.5], [5.78, 5.74, 0.63], [2.41, 3.47, 8.32], [7.74, 5.05, 1.33], [7.3, 5.89, 8.48]]}}, "density": {"method": "It's an input.", "g_per_cm3": 2.54}, "pressure": {"method": "The static pressure at that density, in r²SCAN+rVV10 by our DFT code.", "known_error": "It was within 1.5 GPa of VASP's in 19 films. It depends on the quench, and isn't a prediction of a deposited film's stress.", "caution": "Some of these results are doubtful; see the notes after them.", "gpa": 25.4, "notes_on_the_results": {"caution": ["At this density the quenched network is strongly compressed, so the values below aren't those of a film that is free of stress."]}}, "thermal_conductivity": {"method": "Calculated by the harmonic theory of Allen and Feldman, in r²SCAN+rVV10 without spin, by our plane-wave PAW DFT code. That relaxed the cell's atoms again at its volume, to 0.003 eV/Å, and found its force constants by perturbation theory, at 500 eV and the k-point (¼, ¼, ¼). They were interpolated to 4×4×4 wavevectors. The long-ranged forces of the Born charges are left out in this cell, where the filled and empty levels at that k-point, which may be a defect's, lie within 0.5 eV, and the levels there are smeared by 0.05 eV. A mode's diffusivity sums its couplings to the others by the heat flux, and we gave that sum's delta function a Gaussian's standard deviation of 2.8 meV, which is four spacings of the lower half of the modes. The modes have Bose–Einstein statistics, and the structure is frozen at every temperature. Anharmonicity, the long free paths of sound waves, any electrons' heat and a film's interfaces are left out.", "known_error": "It failed its check, and can read far too low. For 17 films of silicon nitride, silicon and carbon at room temperature, it gave a median 0.7 of the measured value, and 0.4 to 1.0 for eight in ten. It told them apart no better than one constant does. Hydrogenated silicon came out at a third of the measured value, and a bulk diamond-like carbon at under a tenth. Three carbon films read 0.8 to 1.5 at room temperature, and 0.4 to 0.9 at 100 K.", "cautions": ["Some of these results are doubtful; see the notes after them."], "at_300_k_w_per_m_k": 1.74, "along_x_y_and_z_at_300_k_w_per_m_k": [2.11, 1.52, 1.58], "by_temperature_w_per_m_k": {"100 K": 0.448, "150 K": 0.816, "200 K": 1.17, "250 K": 1.48, "300 K": 1.74, "400 K": 2.13, "500 K": 2.4, "600 K": 2.58}, "notes_on_the_results": {"cautions": ["In this cell, halving or doubling the Gaussian changes the value at 300 K by 10%.", "In this cell, halving or doubling the Gaussian changes the value at 100 K by 31%."]}}, "run_times": ["r²SCAN+rVV10 relaxation, perturbation theory and Allen–Feldman sums in our DFT code (128 atoms): 359 s on 16 vCPUs (AMD EPYC)."]}